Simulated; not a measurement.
{"formula": "La2AgIn2", "space_group": "C2/m", "property": "relaxed structure and formation energy", "method": {"name": "r²SCAN", "program": "our DFT code", "known_error": "On alloys and other crystals with few anions or none in our tests, it missed measured formation enthalpies by 0.05 eV per atom and volumes by 1.5% on average. Its competing phases and elements may have used any of our builds. Put on one zero, their energies agreed within 0.13 meV per atom in nine of ten, but about one magnetic run in fifty ended in another state."}, "notes": ["A learned potential took the relaxation's first steps, and DFT finished it. No distortion of lower symmetry was looked for, except any that an order of spins or orbitals brings, so the crystal may be unstable against one.", "The hull is built from a list of measured and predicted phases of these elements, in the same method. Most of those were relaxed by a learned potential and then loosely by DFT, which in a few left the potential's cell as it was.", "In our tests the cohesive energies of 22 transition metals missed by 0.4 eV per atom on average, and a compound carries its elements' errors in proportion.", "The states at the Fermi level are averaged over about 0.1 eV.", "A label such as La1 counts that element's sites, in the structure's order.", "The formation energy is relative to double hcp La, fcc Ag and tetragonal In.", "Our list of phases has no other structure of this formula, so none was compared."], "values": {"formation_energy_eV_per_atom": -0.556, "energy_above_hull_meV_per_atom": 35, "cohesive_energy_eV_per_atom": 3.66, "band_gap_eV": 0.0, "states_at_fermi_level_per_eV_per_atom": 0.76, "unenhanced_sommerfeld_coefficient_mJ_per_K2_per_mol_of_atoms": 1.78, "density_g_per_cm3": 7.02, "volume_Å3_per_atom": 29.12, "magnetic_order": "none", "dimensions_of_bonding": 3, "is_polar": false, "nearest_neighbours_Å": {"Ag–In": 2.81, "La–In": 3.33, "La–Ag": 3.34}, "neighbours": {"La1": "4 Ag (2 at 3.34, 1 at 3.45 and 1 at 3.54 Å), 7 In at 3.40 to 3.60 Å and 1 La at 3.85 Å", "La2": "6 In (1 at 3.33 and 5 at 3.42 Å), 2 Ag at 3.56 Å and 2 La at 3.74 and 3.85 Å", "Ag": "4 In (2 at 2.81, 1 at 2.89 and 1 at 3.13 Å) and 6 La at 3.34 to 3.56 Å", "In1": "3 Ag (2 at 2.81 and 1 at 3.13 Å), 1 In at 2.89 Å and 6 La at 3.42 to 3.60 Å", "In2": "1 Ag at 2.89 Å, 1 In at 3.00 Å and 7 La (1 at 3.33, 2 at 3.40 and 4 at 3.42 Å)"}, "lowest_mixture_of_other_formulas": [{"formula": "LaAgIn", "space_group": "Imm2", "share_of_atoms": 0.6, "formation_energy_eV_per_atom": -0.546, "structure_is_from": "Alexandria"}, {"formula": "LaIn", "space_group": "I4/mmm", "share_of_atoms": 0.4, "formation_energy_eV_per_atom": -0.66, "structure_is_from": "our own calculations"}], "energy_above_that_mixture_meV_per_atom": 35}, "structure": {"cell": {"a": 11.443, "b": 4.883, "c": 11.726, "beta": 117.27}, "sites": [["La", "4i", 0.0224, 0, 0.3346], ["La", "4i", 0.181, 0, 0.1077], ["Ag", "4i", 0.2743, 0, 0.6551], ["In", "4i", 0.3578, 0, 0.4351], ["In", "4i", 0.4757, 0, 0.1155]], "relaxed_in": "r²SCAN", "before_relaxation": {"source": "a calculated one from the Alexandria database", "space_group": "C2/m", "cell": {"a": 11.45, "b": 4.9, "c": 11.698, "beta": 117.08}, "sites": [["La", "4i", 0.0193, 0, 0.3339], ["La", "4i", 0.1795, 0, 0.1071], ["Ag", "4i", 0.2766, 0, 0.6551], ["In", "4i", 0.3572, 0, 0.4342], ["In", "4i", 0.473, 0, 0.1157]]}}, "repeats": [{"of": "relaxation and ground state", "report": ["VASP relaxed La₂AgIn₂ again in r²SCAN, from our DFT code's structure but with its own starting spins, with VASP's own PAW files and energies of the elements. Our DFT code's values are in brackets.", "It has space group C2/m, with a = 11.469 Å (11.443 Å), b = 4.873 Å (4.883 Å), c = 11.741 Å (11.726 Å), β = 117.39° (117.27°), and no atom shifted by more than 0.008 Å within the cell.", "Formation energy: −0.557 eV per atom (−0.556).", "Volume: 29.13 Å³ per atom (29.12).", "Gap: 0.00 eV (0.00)."], "run_times": {"this_calculation": ["The learned potential PET-OMat, finite-difference Hessian to precondition DFT's relaxation, 2 runs (10 atoms): 10 to 12 s each on 4 vCPUs (Intel Xeon)."]}}], "notes_on_the_results": {"notes": ["No lower state came from starting with parallel or opposed spins."]}, "run_times": {"relaxation_and_ground_state": ["The learned potential PET-MAD, first guess at the structure, which DFT may not use (10 atoms): 9 s on 4 vCPUs (Intel Xeon).", "Our DFT code, r²SCAN single point, 3 runs (10 atoms): from 15 s (120 k-points, light settings) to 31 s (40 k-points, spin-polarised) on 4 vCPUs (AMD EPYC), summing to 66 s.", "Our DFT code, r²SCAN single point, 9 runs: from 11 s (10 atoms, 120 k-points, spin-polarised, light settings) to 36 s (20 atoms, 72 k-points, spin-polarised, light settings) on 16 vCPUs (AMD EPYC), summing to 2.7 min.", "Our DFT code, r²SCAN relaxation (10 atoms, 128 k-points, 6 steps): 20 s on 16 vCPUs (AMD EPYC).", "Our DFT code, r²SCAN single point with band energies (10 atoms, 192 k-points, bands at 270 k-points): 27 s on 16 vCPUs (AMD EPYC).", "Together these used 61 vCPU-minutes."]}}